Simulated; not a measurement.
{"formula": "Ca4RuIr2", "space_group": "C2/m", "property": "Mössbauer parameters", "of": {"nucleus": "99Ru"}, "method": {"name": "r²SCAN", "program": "dft", "known_error": "In our tests its isomer shifts missed 11 measured ones by 0.06 mm/s on average, of a range of 1.9."}, "notes": ["The parameters are for atoms at rest. Velocities are for the γ ray of 89.4 keV. The coupling is eQVzz, for the excited level's tabulated quadrupole moment Q of +231 mb (Stone, IAEA, INDC(NDS)-0833, 2021).", "The isomer shift is against Ru metal, from the density at the nucleus by a straight line that is fitted to the measured shifts of 11 sites. Four of those are complex ions, which we calculated in salts of our own choice. We haven't compared this nucleus's calculated couplings with measured ones.", "Spin–orbit coupling is left out, which can move the gradients at and beside Ir. In our tests it moved some heavy elements' by next to nothing, and Bi's in Bi₂Se₃ by over half."], "structure": {"cell": {"a": 11.317, "b": 4.992, "c": 7.364, "beta": 129.61}, "sites": [["Ca", "4i", 0.3277, 0, 0.4498], ["Ca", "4i", 0.3406, 0, 0.9754], ["Ru", "2a", 0, 0, 0], ["Ir", "4i", 0.0026, 0, 0.6701]], "relaxed_in": "r²SCAN", "starting_structure": "a guess, made by putting other elements into another crystal's structure, and relaxing or resizing it with learned potentials"}, "values": {"sites": {"Ru": {"isomer_shift_mm_per_s": 0.23, "quadrupole_coupling_mm_per_s": 0.77, "Vzz_1e21_V_per_m2": 9.94, "asymmetry": 0.01, "Vzz_axis": "along c (towards a neighbouring Ir)"}}}, "ground_state": {"method": "r²SCAN", "program": "dft", "energy_above_hull_meV_per_atom": 2, "magnetic_order": "none"}, "notes_on_the_results": {"notes": ["By Löwdin's projections, Ru's d orbitals hold 7.53 electrons, and dxy + dx²−y² − (dxz + dyz)/2 − dz² is +0.63, with z along the axis of Vzz. These counts move charge from anions to cations, so they compare only between sites with like neighbours, and to about 0.03 electron. A positive imbalance makes Vzz more positive, but uneven p orbitals, which aren't counted, often outweigh it."]}, "run_times": {"this_property": ["r²SCAN single point with electric field gradients, 2 runs (7 atoms): 14 s (1,176 k-points) and 25 s (2,673 k-points) on 16 vCPUs (AMD EPYC).", "r²SCAN single point (7 atoms, 560 k-points): 11 s on 16 vCPUs (AMD EPYC).", "Together these used 13 vCPU-minutes."]}}